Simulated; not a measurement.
{"formula": "Rb2LiIrH6", "space_group": "P-3m1", "property": "Bader charges", "method": {"name": "r²SCAN, with Bader's analysis of the density", "program": "our DFT code", "known_error": "In our tests on over 100 crystals, our DFT code's and VASP's mean charges of an element differed by 0.01 e in the median, and by about 0.3 e at most, in perchlorates, where our DFT code's match a calculation with all the electrons."}, "notes": ["A Bader charge is not an oxidation state: in a salt it's usually smaller, and in an alloy it also counts how the atoms share the space.", "Our own script averages the atoms' charges, and gives any maximum of the density on a bond between two like atoms of a non-metal or metalloid to those atoms.", "The values leave out spin–orbit coupling.", "The remaining notes are on the crystal's structure and ground state.", "The gap in r²SCAN is typically 20 to 30% too narrow, by our tests.", "With spin–orbit coupling a gap in r²SCAN is usually too narrow, so it needn't be nearer the real one than the gap without."], "values": {"mean_charges_e": {"Rb": 0.82, "Li": 0.87, "Ir": 0.02, "H": -0.42}, "mean_basin_volumes_Å3": {"Rb": 29.7, "Li": 3.5, "Ir": 20.6, "H": 11.4}}, "structure": {"cell": {"a": 5.97, "c": 4.928}, "sites": [["Rb", "2d", "1/3", "2/3", 0.2626], ["Li", "1a", 0, 0, 0], ["Ir", "1b", 0, 0, 0.5], ["H", "6i", 0.1327, 0.8673, 0.6975]], "relaxed_in": "r²SCAN", "starting_structure": "a calculated one from the Alexandria database"}, "ground_state": {"method": "r²SCAN", "program": "our DFT code", "energy_above_hull_meV_per_atom": 0, "magnetic_order": "none"}, "run_times": {"this_property": ["Our DFT code, r²SCAN single point with Bader charges (10 atoms, 384 k-points): 16 s on 4 vCPUs (Intel Xeon)."]}}